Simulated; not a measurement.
{"property": "how strain changes a hop's barrier", "host": "α-Al2O3", "formula": "Al2O3", "defect": "an interstitial Ru", "symbol": "Ru_i", "method": "Plane-wave PAW DFT, in a supercell of 190 sites with one k-point away from Γ, Gaussian smearing of 0.01 eV and no symmetry, at 0 K and without vibrations, dispersion or spin–orbit coupling. The starts are the lowest form and the highest saddle of the lowest path for long-range travel that a search with elastic bands had found in r²SCAN, without strain and with an older build. r²SCAN relaxed the atoms to 0.005 eV/Å without strain, and to 0.01 at each strain of the series. The saddle, to twice those forces, came from a minimum-mode search that tested its curvature and order once but not its ends, and was mostly followed by relaxations across that mode and our own Newton steps along it. HSE06 and PBEsol each moved the atoms again, without strain. Each method has its own lattice and elastic constants, and its cutoff's middle is 570 eV in r²SCAN, 510 eV in HSE06 and 510 eV in PBEsol. Each relaxed cell was searched for lower electronic states, with an open shell's net spin held. A strained one starts from the unstrained structure and magnetic order, so another form may come lower under strain. Dipoles come from the stress less the perfect supercell's, averaged over the defect's own symmetry. Charged formation energies have Kumagai and Oba's correction, with r²SCAN's static permittivity and its slope in the strain. Their dipoles take the band edge's own slope, in place of the program's estimated offset. A barrier is a plain difference of energies.", "known_error": "This kind missed its check against measurements. The main methods missed five measured migration volumes, all small, by 93% of their mean size on average. Only one was in a host with a gap, germanium, where r²SCAN has the right sign but over twice the size. No saddle's anisotropy was checked. A migration volume can depend on the supercell's size, mostly in oxides and Ge. In r²SCAN a larger supercell changed 13 of 77 migration volumes by over 10% and 0.5 Å³, with a median of 19% among those. Ten of them were among the 32 in oxides, and two among the five in Ge.", "definitions": "Strain and stress are positive in tension. The conventional cell's a lies along x and its b in the plane of x and y, and tensors are listed as xx, yy, zz, yz, xz and xy. The elastic dipole is minus the formation energy's slope in the strain, with the atoms' chemical potentials fixed. The relaxation volume is that energy's slope in the pressure, where 1 Å³ is 6.24 meV/GPa. It's the crystal's change of volume at a fixed number of sites. An atom's listed neighbours are only its nearest, and may leave out bonds that are over about a tenth longer. A charged defect's values depend on where its electrons go, and have the Fermi level tied to the valence band's top unless they name the conduction band. Where a strain splits either edge, dipoles and slopes take its mean. The barrier is the saddle's energy over the lowest form's, which needn't lie beside it, and leaves out the defect's formation. The migration dipole is the saddle's less the mean over the lowest form's orientations, and a positive migration volume means that pressure raises the barrier. Under biaxial strain the crystal is a film on the named plane with a free face, and under uniaxial stress a bar along the named direction with free sides, both by linear elasticity. Slopes are for the printed orientation under each equivalent plane or direction. The series takes at each sign the one that lowers the energy most, as if the defect could turn, and does so for the form and the saddle separately, so it gives the easiest copy of this hop, which needn't be enough for long-range travel. The barrier's slopes hold only while a strain splits the lowest form's orientations by less than kT.", "notes": ["Another saddle on the path lay within 0.15 eV of this one, and could become the highest under strain.", "Another path's top lay within 0.15 eV of this saddle, and could come lower under strain.", "This charge needn't be the stable one at a given Fermi level.", "Without strain, one such path runs only within one plane, or any equivalent one, and the search found none as low that spreads further.", "All the methods share a supercell and k-point that needn't have the host's symmetry. Where an unpaired electron has nearly equal orbitals to choose from, that can pick one or turn the dipole."], "host_crystal": {"space_group": "R-3c", "a_b_c_Å": {"r²SCAN": [4.759, 4.759, 12.996], "HSE06": [4.753, 4.753, 12.98], "PBEsol": [4.774, 4.774, 13.014]}, "volume_per_atom_Å3": {"r²SCAN": 8.5, "HSE06": 8.46, "PBEsol": 8.56}, "bulk_modulus_GPa": {"r²SCAN": 255, "HSE06": 258, "PBEsol": 242}, "elastic_constants_in_r²SCAN_GPa": {"C11": 499, "C12": 162, "C13": 119, "C14": 22, "C24": -22, "C33": 503, "C44": 150, "C56": 22, "C66": 168}, "band_gap_eV": {"r²SCAN": 7.15, "HSE06": 8.17, "PBEsol": 6.04}, "gap_under_pressure_meV_per_GPa": {"r²SCAN": 49.6, "HSE06": 51.3, "PBEsol": 49.4}}, "lowest_form": {"charge": 1, "net_spin_μB": 1, "structure_in_r²SCAN": {"point_group_within_0.04_Å": "-1", "in_words": "One Ru lies between the sites, with 4 O at 2.08 Å, 2 Al at 2.23 Å, 2 O at 2.24 Å and 6 Al at 2.83 to 2.84 Å. The host's other largest moves are Al by 0.32 Å and Al by 0.32 Å. The largest moments, in μB, are 0.73 on Ru, 0.10 on O and 0.10 on O.", "nearest_atoms_Å": ["Ru 0.00 0.00 0.00", "O -0.81 -1.57 1.10", "O -0.94 1.48 1.12", "O 0.94 -1.48 -1.12", "O 0.81 1.57 -1.10", "Al 0.07 0.01 2.23", "Al -0.07 -0.01 -2.23", "O 1.86 0.07 1.24", "O -1.86 -0.07 -1.24", "Al -2.44 1.42 -0.27", "Al 2.44 -1.42 0.27", "Al -2.46 -1.40 0.21", "Al 0.03 2.83 0.24", "Al -0.03 -2.83 -0.24", "Al 2.46 1.40 -0.21"]}, "Bader_charges_and_volumes_in_r²SCAN": "Ru +0.29 e and 12.8 Å³; the perfect host's Al +2.60 e and 3.1 Å³; the perfect host's O -1.73 e and 12.1 Å³", "elastic_dipole_eV": {"r²SCAN": [23.9, 20.5, 34.5, 0.6, 5.7, 1.4], "HSE06": [22.9, 19.6, 34.2, 0.6, 5.5, 1.3], "PBEsol": [21.4, 18.5, 33.2, 0.6, 5.7, 1.3]}, "relaxation_volume_Å3": {"r²SCAN": 16.7, "HSE06": 16.1, "PBEsol": 16.4}, "relaxation_volume_with_the_Fermi_level_at_the_conduction_band_Å3": {"r²SCAN": 24.6, "HSE06": 24.3, "PBEsol": 24.3}}, "saddle": {"charge": 1, "net_spin_μB": 1, "structure_in_r²SCAN": {"point_group_within_0.04_Å": "1", "in_words": "One Ru lies between the sites, with 3 O at 1.97 to 2.05 Å, 1 Al at 2.31 Å and 4 Al at 2.48 to 2.65 Å. One Al lies between the sites, with 6 O at 1.82 to 2.04 Å, 1 Ru at 2.31 Å and 1 Al at 2.43 Å. A site of Al, which in the perfect crystal has 6 neighbours at a mean 1.91 Å, is empty, with 5 O at 1.98 to 2.22 Å and 1 O at 2.58 Å from its middle. The host's other largest moves are O by 0.70 Å and O by 0.35 Å. The largest moments, in μB, are 0.76 on Ru.", "nearest_atoms_Å": ["Al 0.03 0.33 1.28", "Ru -0.04 -0.57 -0.85", "O -0.78 1.79 0.53", "O 1.75 0.15 0.54", "O 0.82 1.54 2.53", "O -1.01 -1.20 0.74", "O 1.22 -1.12 -2.25", "O 0.72 -1.10 2.54", "O -1.54 0.34 2.57", "O -1.64 0.16 -1.92", "O 0.76 1.50 -1.90", "Al 0.00 0.23 3.70", "Al 0.06 0.29 -3.18", "Al -2.48 -1.15 -0.98", "Al 2.53 -1.15 -1.00", "Al 0.03 -2.52 -2.64"]}, "Bader_charges_and_volumes_in_r²SCAN": "Ru +0.34 e and 14.1 Å³; Al +2.56 e and 3.0 Å³", "elastic_dipole_eV": {"r²SCAN": [29.7, 20.2, 47.8, 1.6, -2.9, 0.9], "HSE06": [28.7, 19.4, 47.4, 1.7, -3.5, 0.5], "PBEsol": [27.9, 18.6, 42.2, 1.4, -3.3, 1.0]}, "relaxation_volume_Å3": {"r²SCAN": 20.7, "HSE06": 20.1, "PBEsol": 19.9}, "relaxation_volume_with_the_Fermi_level_at_the_conduction_band_Å3": {"r²SCAN": 28.7, "HSE06": 28.4, "PBEsol": 27.8}}, "hop": {"largest_moves_between_its_ends": "Ru by (0.1, -1.4, 0.0) Å", "barrier_eV": {"r²SCAN": 2.79, "HSE06": 2.84, "PBEsol": 2.71}, "migration_dipole_eV": {"r²SCAN": [7.5, -2.0, 13.4, 1.6, -2.9, 0.9], "HSE06": [7.5, -1.8, 13.2, 1.7, -3.5, 0.5], "PBEsol": [7.9, -1.4, 9.1, 1.4, -3.3, 1.0]}, "migration_volume_Å3": {"r²SCAN": 4.1, "HSE06": 4.1, "PBEsol": 3.5}, "slopes_of_the_barrier": {"meV_per_%_of_biaxial_strain": {"(0 0 1)": {"r²SCAN": 8, "HSE06": 7, "PBEsol": -20}}, "meV_per_%_of_strain_under_uniaxial_stress": {"[1 0 0]": {"r²SCAN": -56, "HSE06": -55, "PBEsol": -65}, "[0 1 0]": {"r²SCAN": 47, "HSE06": 42, "PBEsol": 37}, "[1 1 0]": {"r²SCAN": 17, "HSE06": 20, "PBEsol": 6}}}, "classical_rates_with_an_assumed_prefactor_of_1e13_per_s": {"at_400_°C": {"log10_of_hops_per_s": {"r²SCAN": -7.9, "HSE06": -8.3, "PBEsol": -7.3}, "factor_at_1_GPa_of_pressure": {"r²SCAN": 0.64, "HSE06": 0.65, "PBEsol": 0.68}, "range_of_the_methods_in_decades": 0.9}, "at_1000_°C": {"log10_of_hops_per_s": {"r²SCAN": 2.0, "HSE06": 1.8, "PBEsol": 2.3}, "factor_at_1_GPa_of_pressure": {"r²SCAN": 0.79, "HSE06": 0.79, "PBEsol": 0.82}, "range_of_the_methods_in_decades": 0.5}}}, "agreement_of_the_methods": "Each of the defect's volumes and slopes has 3 methods. Of the 9 that aren't close to zero, they differ on the sign of 1 (the biaxial slope for the barrier on (0 0 1)), and their range is a median 13% of the largest size.", "series_in_r²SCAN": {"hydrostatic_pressure": {"volume_change_%": [-1.5, 0.0, 1.5], "pressure_GPa": [3.96, 0.0, -3.71], "lowest_form": {"mean_distance_from_Ru_to_its_6_nearest_O_Å": [2.127, 2.135, 2.143]}, "saddle": {"mean_distance_from_Ru_to_its_3_nearest_O_Å": [1.989, 1.995, 2.0]}, "barrier_eV": [2.887, 2.791, 2.691]}, "biaxial_strain_on_(0 0 1)": {"strain_%": [-2.0, -1.0, 0.0, 1.0, 2.0], "stress_GPa": [-12.97, -6.27, 0.0, 5.85, 11.31], "volume_change_per_unit_strain": 1.53, "lowest_form": {"mean_distance_from_Ru_to_its_6_nearest_O_Å": [2.117, 2.126, 2.135, 2.144, 2.154]}, "saddle": {"mean_distance_from_Ru_to_its_3_nearest_O_Å": [1.988, 1.991, 1.995, 1.997, 1.997]}, "barrier_eV": [2.737, 2.771, 2.791, 2.782, 2.74]}, "uniaxial_stress_along_[1 0 0]_unless_another_is_named": {"strain_%": [-1.0, 0.0, 1.0], "stress_GPa": [-4.31, 0.0, 4.23], "volume_change_per_unit_strain": 0.54, "lowest_form": {"direction": ["[0 1 0]", null, "[1 0 0]"], "mean_distance_from_Ru_to_its_6_nearest_O_Å": [2.132, 2.135, 2.138]}, "saddle": {"direction": ["[0 1 0]", null, "[1 0 0]"], "mean_distance_from_Ru_to_its_3_nearest_O_Å": [1.992, 1.995, 1.996]}, "barrier_eV": [2.759, 2.791, 2.746]}}, "run_times": ["r²SCAN relaxation and search for lower states of the perfect supercell, in the DFT code (190 atoms): 118 s on 8 vCPUs (AMD EPYC).", "r²SCAN relaxation and search for lower states, in the DFT code (191 atoms): 206 s on 8 vCPUs (AMD EPYC).", "r²SCAN relaxations and searches for lower states under strain of the perfect supercell, in the DFT code, 4 runs (190 atoms): 194 to 291 s each on 8 vCPUs (AMD EPYC).", "r²SCAN relaxations and searches for lower states under strain, in the DFT code (191 atoms): 2,392 s on 8 vCPUs (AMD EPYC 9755).", "r²SCAN saddle search and search for lower states, in the DFT code (191 atoms): 1,029 s on 8 vCPUs (AMD EPYC).", "r²SCAN saddle searches and searches for lower states under strain, in the DFT code (191 atoms): 2,496 s on 8 vCPUs (AMD EPYC).", "HSE06 relaxation and search for lower states of the perfect supercell, in the DFT code (190 atoms): 35 s on one H200.", "HSE06 relaxation and search for lower states, in the DFT code (191 atoms): 2,588 s on 8 vCPUs (Intel Xeon).", "HSE06 saddle search and search for lower states, in the DFT code (191 atoms): 10,964 s on 8 vCPUs (Intel Xeon).", "PBEsol relaxation and search for lower states of the perfect supercell, in the DFT code (190 atoms): 55 s on 8 vCPUs (AMD EPYC).", "PBEsol relaxation and search for lower states, in the DFT code (191 atoms): 134 s on 8 vCPUs (AMD EPYC).", "PBEsol saddle search and search for lower states, in the DFT code (191 atoms): 278 s on 8 vCPUs (AMD EPYC 9755)."]}